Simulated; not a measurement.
{"formula": "KFeIO6", "space_group": "P312", "property": "magnetic ground state among collinear orders", "method": {"name": "r²SCAN", "program": "dft", "known_error": "On insulators without a U in our tests, it told rightly whether a magnet has a net moment or is an antiferromagnet in 124 of 135, missed measured ordered moments by 0.4 μB on average, and gave an order to 9 of 22 that really have none. Its competing phases and elements may have used any of our builds. Put on one zero, their energies agreed within 0.13 meV per atom in nine of ten, but about one magnetic run in fifty ended in another state."}, "notes": ["The moments are spins alone, and a site's is that within a sphere whose radius is about 0.4 of its atom's shortest bond.", "The values with spin–orbit coupling rest on a further run, with no atom moved and the spins started along c. All the others leave it out."], "caution": "Some of these results are doubtful; see the notes after them.", "structure": {"cell": {"a": 5.009, "c": 6.019}, "sites": [["K", "1a", 0, 0, 0], ["Fe", "1d", "1/3", "2/3", 0.5], ["I", "1f", "2/3", "1/3", 0.5], ["O", "6l", 0.3843, -0.0027, 0.6773]], "relaxed_in": "r²SCAN", "starting_structure": "a calculated one, made by putting other elements into a structure from the Materials Project or the Crystallography Open Database and relaxing it with the learned potential PET-OMat"}, "values": {"magnetic_order": "ferromagnetic", "net_moment_μB_per_formula_unit": 2.0, "magnetisation_T": 0.18, "site_moments_μB": {"Fe": 1.67}, "with_spin_orbit": {"sizes_of_spin_moments_μB": {"Fe": 1.67}, "net_spin_moment_μB_per_formula_unit": 2.0}, "without_it_on_the_same_k_points": {"sizes_of_spin_moments_μB": {"Fe": 1.67}, "net_spin_moment_μB_per_formula_unit": 2.0}, "list_of_orders": [{"order": "spins opposed in none of the Fe–Fe pairs at 5.01 Å and all at 6.02 Å", "energy_meV_per_magnetic_atom": 0.0}, {"order": "parallel spins", "energy_meV_per_magnetic_atom": 0}, {"order": "spins opposed in 2/3 of the Fe–Fe pairs at 5.01 Å and none at 6.02 Å", "energy_meV_per_magnetic_atom": 9.1}, {"order": "spins opposed in 2/3 of the Fe–Fe pairs at 5.01 Å and all at 6.02 Å (3.1 μB on Fe)", "energy_meV_per_magnetic_atom": 575}]}, "ground_state": {"method": "r²SCAN", "program": "dft", "energy_above_hull_meV_per_atom": 5}, "notes_on_the_results": {"notes": ["By their coarse meshes of k-points, the list's energies can be several meV off.", "The magnetic order is undecided, since the lowest states are too close to rank with confidence.", "This is the lowest state found from 13 collinear starts and from another calculation's result. The list's distances and energies, per Fe, are from rougher runs with fewer k-points, on one structure close to the final one. With the two compared states relaxed and with the full k-points, the best other state lies within 0.1 meV per Fe of it. In the list, the state at +575 is a metal.", "Parallel spins end 351 meV per Fe lower from a later start than from an earlier one, which may come from another structure, other moments or another filling of the orbitals.", "Without a U, the gap in r²SCAN of a compound with moments on an open d shell can be several times too narrow.", "The search for the ground state also went on from the structure and moments of another calculation of this crystal, which had ended lower than its usual starts, and whose times aren't counted here. That calculation began from the same starting structure."]}}